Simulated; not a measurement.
{"material": "amorphous SiO₂/largely crystalline HfO₂ with an oxide layer of 75% Al and 25% Ce", "family": "dipole layers between amorphous silica and largely crystalline hafnia", "design": {"dopant": "Al", "codopant": "Ce", "share": 25}, "added_cations_1e14_per_cm2": {"Al": 5.44, "Ce": 1.81}, "method": "Learned potentials made this structure. NEP89 quenched the two films, and PET-MAD relaxed them, and then, with every mass set to 25 u, melted the middle of the stack at 5000 K, held it at 3200 K for 4.5 ps, cooled it to 1400 K in 9 ps and then to 100 K, and relaxed it. r²SCAN at 500 eV (PAW, Γ point, dipole correction) then relaxed it for up to 12 steps, towards 0.12 eV/Å. Atoms tagged 0 stayed where the potentials put them, and those tagged 2 moved as one body. The undoped stacks' and crystalline oxides' values were calculated beforehand in the DFT code, with the same PAW files. A threshold shift is the vacuum step of a blank, which is the same stack with a layer of HfO₂, less this stack's.", "check_against_measurements": "This method missed its check: for six elements, differences between mean shifts were 0.32 V off, where 0.25 was allowed and predicting no change gives 0.44. That supports a large change's direction, and not its size. The other quantities are unchecked. Measured with Al alone, in other stacks: +40 mV for each 10¹⁴/cm² (Suarez-Segovia et al., IEEE Electron Device Letters), and +0.12 V for 0.56 nm of its oxide (Zheng et al., IEEE Transactions on Electron Devices, 2022). No measured shift was compared for Ce.", "limits": "There is no silicon channel, gate metal or fixed charge, and the layer was put at the interface by hand. The potentials have no explicit long-range electrostatics. PET-MAD's energies favour large dipoles more than r²SCAN's do, so it probably exaggerates differences between layers. The slab's free faces can set its gap. The melt's height is fixed by an assumed volume for each oxide, which the added thickness mostly repeats.", "note": "This is one small glass. Its step scatters from glass to glass by 0.6 to 1.2 V, depending on the layer, so only the mean of many is a prediction. A state's shares are as the DFT code divides it among the atoms, and another division would give other shares.", "zero_of_the_shifts": "The blank only adds HfO₂ to HfO₂, which should shift nothing, yet its vacuum step lies 0.26 ± 0.05 V from that of the stack with no layer, for an unknown cause. So the zero of these shifts is unsure by about that much, and those from the blank were mostly more negative than the measured ones. This layer's mean shift is negative from the blank and positive from the stack with no layer, so the calculation doesn't show which way it moves a threshold.", "threshold_shift_of_all_cells_V": {"mean": -0.021, "standard_error": 0.073, "cells": 122, "mean_from_the_stack_with_no_layer": 0.248}, "r2SCAN": {"vacuum_step_hafnia_less_silica_eV": -2.525, "slab_gap_eV": 1.031, "highest_filled_state_shares": {"O": 0.95, "Si": 0.03, "Hf": 0.0, "Ce": 0.01, "Al": 0.01}, "lowest_empty_state_shares": {"O": 0.06, "Si": 0.0, "Hf": 0.0, "Ce": 0.93, "Al": 0.0}, "threshold_shift_V": 0.907, "largest_force_left_eV_per_angstrom": 0.099, "dopants": {"Al": {"effective_coordination_number": 4.01, "oxygen_bond_angstrom": 1.778, "share_of_its_oxygens_on_Si": 0.48, "share_of_its_oxygens_on_Hf": 0.52}, "Ce": {"effective_coordination_number": 5.03, "oxygen_bond_angstrom": 2.244, "share_of_its_oxygens_on_Si": 0.64, "share_of_its_oxygens_on_Hf": 0.45}}, "Si_O_Si_bridges": 40, "oxygens_on_one_Si": 16, "O_O_bonds": 0}, "structure_from_the_learned_potentials": {"cell_angstrom": [10.5, 10.5, 29.0], "elements": "O O O O Si O Si O O O O O Si O O Si Si Si O Si Si O O O Si O Si O O Si O O O Si O O O O O Si Si O O Si O O O O O Si Si O O O O O O Si Si O Si O O O Si Si O O Si O O Si O O Hf Hf O O O O O O O O O Hf Hf O Hf O Hf Hf Hf Hf O O Hf O Hf O O O O O O O O Hf Hf O Hf Hf Hf O O O Hf O O O O O O Hf O Hf O O O O O O Hf Hf O O O Hf O O O O Hf Hf Ce O Ce Al O O Al Al O Al O O Al O O O O O Al O O", "tags": "101100001101111010111001000011101101111100010001011101000000111001010010112112121122211212111222212212111212222211222221211211111212212111122212111111111111111111111", "positions_angstrom": [[4.075, 8.245, 10.34], [8.443, 6.073, 7.952], [6.239, 5.478, 12.366], [3.224, 7.642, 16.359], [9.724, 2.888, 8.433], [2.887, 0.908, 8.137], [4.263, 3.494, 7.105], [10.034, 6.24, 5.942], [9.699, 0.906, 11.706], [1.05, 2.372, 12.919], [4.219, 4.968, 6.438], [9.582, 6.593, 10.59], [3.217, 1.854, 9.469], [7.856, 4.834, 10.293], [2.124, 7.94, 12.314], [7.697, 0.242, 5.963], [0.858, 1.318, 11.716], [8.454, 5.959, 6.318], [5.728, 3.564, 10.612], [3.784, 6.142, 16.186], [6.355, 5.02, 10.781], [3.634, 6.554, 8.3], [2.22, 6.694, 6.136], [9.805, 1.451, 14.803], [1.938, 1.7, 7.051], [7.77, 4.581, 5.728], [6.352, 8.117, 6.222], [4.83, 7.526, 6.078], [7.601, 7.851, 11.99], [5.472, 2.171, 11.384], [9.817, 3.871, 13.998], [3.028, 2.708, 6.349], [8.929, 8.721, 9.015], [9.003, 5.562, 9.429], [8.655, 2.882, 7.245], [9.082, 1.945, 9.515], [3.528, 6.064, 11.093], [4.825, 2.575, 12.803], [1.828, 1.832, 10.443], [0.327, 2.664, 14.341], [7.491, 9.409, 8.606], [9.236, 10.458, 5.519], [0.541, 7.594, 8.036], [1.004, 8.969, 11.818], [6.641, 9.567, 5.49], [3.904, 3.24, 8.697], [10.012, 4.357, 9.068], [7.172, 10.173, 9.981], [6.643, 8.289, 7.805], [4.243, 6.721, 9.75], [9.204, 5.218, 14.624], [4.719, 7.834, 12.887], [7.672, 0.173, 7.597], [10.084, 8.468, 12.404], [0.144, 10.117, 7.804], [0.609, 8.67, 5.635], [5.844, 3.1, 6.934], [0.024, 8.908, 8.884], [0.727, 7.261, 6.436], [7.322, 1.73, 5.41], [9.079, 7.224, 12.047], [6.069, 2.971, 17.303], [5.743, 6.116, 9.761], [1.306, 0.767, 5.879], [0.179, 10.134, 6.174], [3.6, 7.585, 11.805], [0.671, 2.4, 7.852], [10.144, 5.708, 15.833], [3.73, 6.478, 6.702], [7.495, 7.1, 5.676], [4.43, 1.347, 10.441], [7.357, 3.101, 6.317], [7.52, 4.774, 18.385], [2.282, 1.319, 19.636], [7.48, 7.142, 23.161], [1.818, 3.37, 19.53], [0.627, 0.574, 17.388], [8.628, 1.892, 23.589], [1.364, 2.967, 15.514], [8.954, 3.644, 21.776], [9.044, 0.074, 18.775], [10.319, 8.71, 19.987], [3.378, 5.389, 23.587], [0.98, 3.64, 21.584], [0.941, 8.892, 23.542], [0.642, 0.086, 19.299], [9.275, 0.806, 16.868], [8.629, 8.89, 23.59], [9.133, 3.544, 19.18], [6.228, 3.644, 21.577], [7.203, 8.561, 16.041], [5.622, 1.255, 16.076], [2.015, 7.18, 19.681], [7.48, 3.642, 23.163], [3.384, 8.896, 23.586], [6.187, 8.894, 23.531], [4.82, 8.894, 22.056], [7.572, 2.268, 19.665], [10.071, 8.893, 22.067], [3.383, 1.893, 23.585], [4.029, 7.525, 19.133], [3.699, 3.642, 21.768], [8.862, 2.808, 17.24], [7.725, 4.79, 15.287], [2.134, 9.172, 18.904], [3.704, 7.143, 21.776], [0.588, 6.831, 18.256], [4.819, 1.894, 22.056], [7.483, 0.141, 23.163], [0.939, 1.894, 23.544], [10.071, 1.893, 22.068], [2.233, 3.641, 23.166], [7.015, 10.49, 19.4], [4.247, 2.772, 15.451], [8.952, 7.146, 21.771], [6.183, 5.393, 23.533], [2.233, 7.142, 23.167], [6.23, 7.141, 21.575], [0.982, 7.145, 21.582], [5.282, 5.322, 19.918], [3.703, 0.145, 21.769], [2.377, 5.274, 19.825], [3.207, 2.941, 18.052], [2.238, 0.142, 23.168], [6.973, 0.391, 17.382], [5.893, 6.83, 18.658], [3.931, 0.521, 17.068], [10.401, 2.123, 19.937], [4.841, 2.082, 19.951], [0.935, 5.397, 23.535], [5.656, 8.403, 17.302], [8.625, 5.395, 23.586], [4.817, 5.392, 22.058], [5.997, 3.54, 19.311], [6.187, 1.895, 23.53], [4.932, 10.188, 19.187], [9.509, 5.455, 19.979], [9.123, 7.312, 19.158], [7.357, 8.477, 19.591], [8.956, 0.142, 21.777], [0.982, 0.141, 21.587], [6.231, 0.142, 21.576], [3.788, 9.056, 17.699], [10.067, 5.396, 22.062], [5.522, 4.035, 14.144], [6.956, 1.506, 11.745], [8.018, 0.554, 13.764], [8.231, 0.952, 10.577], [1.484, 10.424, 12.284], [6.261, 10.202, 14.875], [7.522, 3.876, 16.778], [2.83, 3.302, 16.354], [2.497, 5.138, 16.623], [3.82, 1.228, 18.777], [6.822, 7.345, 14.645], [0.487, 4.047, 18.201], [0.77, 5.463, 17.108], [5.073, 5.802, 17.149], [9.117, 6.209, 13.334], [8.078, 7.309, 17.473], [0.878, 9.089, 10.201], [4.177, 5.567, 14.723], [6.323, 7.216, 12.99], [8.757, 9.792, 15.574], [6.951, 2.208, 14.808]]}, "structure_after_r2SCAN": {"cell_angstrom": [10.5, 10.5, 29.0], "elements": "O O O O Si O Si O O O O O Si O O Si Si Si O Si Si O O O Si O Si O O Si O O O Si O O O O O Si Si O O Si O O O O O Si Si O O O O O O Si Si O Si O O O Si Si O O Si O O Si O O Hf Hf O O O O O O O O O Hf Hf O Hf O Hf Hf Hf Hf O O Hf O Hf O O O O O O O O Hf Hf O Hf Hf Hf O O O Hf O O O O O O Hf O Hf O O O O O O Hf Hf O O O Hf O O O O Hf Hf Ce O Ce Al O O Al Al O Al O O Al O O O O O Al O O", "tags": "101100001101111010111001000011101101111100010001011101000000111001010010112112121122211212111222212212111212222211222221211211111212212111122212111111111111111111111", "positions_angstrom": [[4.123, 8.259, 10.312], [8.443, 6.073, 7.952], [6.249, 5.504, 12.322], [3.27, 7.636, 16.287], [9.724, 2.888, 8.433], [2.887, 0.908, 8.137], [4.263, 3.494, 7.105], [10.034, 6.24, 5.942], [9.716, 0.9, 11.698], [1.093, 2.401, 12.85], [4.219, 4.968, 6.438], [9.642, 6.606, 10.544], [3.234, 1.855, 9.448], [7.892, 4.857, 10.308], [2.173, 7.974, 12.274], [7.697, 0.242, 5.963], [0.888, 1.319, 11.679], [8.454, 5.959, 6.318], [5.748, 3.573, 10.602], [3.838, 6.142, 16.101], [6.379, 5.033, 10.74], [3.634, 6.554, 8.3], [2.22, 6.694, 6.136], [9.854, 1.47, 14.716], [1.938, 1.7, 7.051], [7.77, 4.581, 5.728], [6.352, 8.117, 6.222], [4.83, 7.526, 6.078], [7.641, 7.84, 11.906], [5.504, 2.161, 11.337], [9.872, 3.888, 13.934], [3.028, 2.708, 6.349], [8.929, 8.736, 9.044], [9.026, 5.573, 9.409], [8.655, 2.882, 7.245], [9.109, 1.935, 9.515], [3.576, 6.084, 11.089], [4.879, 2.523, 12.776], [1.853, 1.829, 10.418], [0.38, 2.684, 14.27], [7.491, 9.409, 8.606], [9.236, 10.458, 5.519], [0.541, 7.594, 8.036], [1.031, 8.985, 11.799], [6.641, 9.567, 5.49], [3.904, 3.24, 8.697], [10.012, 4.357, 9.068], [7.16, 10.171, 9.986], [6.643, 8.289, 7.805], [4.27, 6.731, 9.73], [9.252, 5.235, 14.551], [4.772, 7.878, 12.854], [7.672, 0.173, 7.597], [10.118, 8.467, 12.378], [0.144, 10.117, 7.804], [0.609, 8.67, 5.635], [5.844, 3.1, 6.934], [0.024, 8.908, 8.884], [0.727, 7.261, 6.436], [7.322, 1.73, 5.41], [9.123, 7.229, 11.986], [6.145, 2.962, 17.183], [5.764, 6.11, 9.712], [1.306, 0.767, 5.879], [0.179, 10.134, 6.174], [3.649, 7.61, 11.776], [0.671, 2.4, 7.852], [10.194, 5.724, 15.758], [3.73, 6.478, 6.702], [7.495, 7.1, 5.676], [4.46, 1.341, 10.403], [7.357, 3.101, 6.317], [7.58, 4.784, 18.27], [2.354, 1.32, 19.531], [7.556, 7.15, 23.042], [1.888, 3.375, 19.427], [0.687, 0.56, 17.264], [8.704, 1.9, 23.47], [1.426, 2.953, 15.438], [9.03, 3.651, 21.657], [9.109, 0.085, 18.674], [10.394, 8.72, 19.872], [3.454, 5.396, 23.467], [1.056, 3.647, 21.464], [1.017, 8.899, 23.422], [0.712, 0.09, 19.175], [9.34, 0.817, 16.761], [8.705, 8.898, 23.47], [9.204, 3.554, 19.062], [6.305, 3.652, 21.457], [7.282, 8.58, 15.963], [5.672, 1.268, 15.969], [2.1, 7.188, 19.582], [7.556, 3.65, 23.043], [3.46, 8.904, 23.466], [6.264, 8.901, 23.411], [4.896, 8.902, 21.936], [7.637, 2.28, 19.547], [10.148, 8.9, 21.948], [3.459, 1.9, 23.466], [4.115, 7.55, 19.044], [3.775, 3.65, 21.649], [8.929, 2.817, 17.127], [7.771, 4.798, 15.192], [2.208, 9.179, 18.801], [3.78, 7.151, 21.657], [0.671, 6.841, 18.16], [4.895, 1.902, 21.936], [7.559, 0.149, 23.043], [1.015, 1.902, 23.424], [10.147, 1.901, 21.949], [2.309, 3.649, 23.047], [7.082, 10.505, 19.283], [4.305, 2.802, 15.363], [9.028, 7.153, 21.652], [6.259, 5.401, 23.414], [2.309, 7.15, 23.047], [6.306, 7.149, 21.455], [1.058, 7.153, 21.463], [5.354, 5.326, 19.813], [3.779, 0.153, 21.65], [2.451, 5.284, 19.709], [3.29, 2.948, 17.956], [2.314, 0.15, 23.048], [7.043, 0.386, 17.256], [5.958, 6.841, 18.566], [4.005, 0.528, 16.968], [10.475, 2.135, 19.817], [4.917, 2.082, 19.837], [1.011, 5.404, 23.415], [5.72, 8.397, 17.193], [8.702, 5.403, 23.466], [4.893, 5.4, 21.938], [6.058, 3.549, 19.191], [6.263, 1.903, 23.41], [4.997, 10.188, 19.083], [9.564, 5.462, 19.862], [9.205, 7.324, 19.044], [7.42, 8.483, 19.476], [9.032, 0.15, 21.657], [1.058, 0.149, 21.467], [6.307, 0.149, 21.457], [3.854, 9.061, 17.592], [10.143, 5.403, 21.942], [5.542, 4.064, 14.042], [6.999, 1.528, 11.7], [8.061, 0.583, 13.678], [8.255, 0.93, 10.538], [1.504, 10.44, 12.284], [6.322, 10.224, 14.768], [7.584, 3.877, 16.671], [2.887, 3.311, 16.27], [2.554, 5.135, 16.517], [3.89, 1.224, 18.683], [6.907, 7.377, 14.565], [0.563, 4.059, 18.099], [0.838, 5.479, 17.013], [5.117, 5.796, 17.063], [9.163, 6.209, 13.262], [8.191, 7.342, 17.351], [0.896, 9.121, 10.189], [4.229, 5.607, 14.621], [6.367, 7.244, 12.928], [8.816, 9.818, 15.458], [7.035, 2.209, 14.721]]}, "run_times": ["melt and quench of 2 cells with the learned potential PET-MAD, 64 runs (165 atoms): 2,062 to 5,563 s each on 4 vCPUs (AMD EPYC, Intel Xeon).", "r²SCAN relaxation, 128 runs (165 atoms): 349 to 7,947 s each on 16 vCPUs (AMD EPYC, Intel Xeon).", "HSE06 single point, 4 runs (165 atoms): 695 to 924 s each on 16 vCPUs (AMD EPYC)."]}